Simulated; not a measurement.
{"formula": "Pb2(SO4)F2", "space_group": "C2/c", "property": "orbital make-up of the electronic states", "method": {"name": "r²SCAN, with Löwdin's projections of the states", "program": "our DFT code", "known_error": "In our tests on 61 crystals, our DFT code and VASP agreed within 0.05 eV on a centre and 1 point on a share nine times in ten, but another choice of orbitals often changes a share by 10 to 60% of itself, and typically moves a centre by 0.1 eV, or by 0.3 for an early metal's d and 0.7 for a metal's p."}, "notes": ["Our DFT code projects the states on free atoms' orbitals, made orthogonal by Löwdin's method, and our own script averages over energy, so counts and shares are approximate.", "A shell's centre is the mean energy of the middle 80% of its filled states, over all its element's atoms, and its marks are the means around their 10% and 90% points. Its count includes its share of the bonds, so a formally empty shell has one too.", "What a shell has below the lowest energy that is counted, as in the 2s bands of N, O and F, is left out, so its count can be short.", "Energies are from the valence-band top, and states are counted down to −12 eV, or −17 for Pb 6s. A shell may have gaps between its marks, so its centre is a mean and needn't be a level. Weight in a distant band can pull a mark far out, and the centre too.", "The shares of the highest filled and the lowest empty state are means over any states that are degenerate with them. Those within 0.3 eV can differ, since a flatter band nearby can outweigh that state.", "The rest of the states lies in shells that aren't named, such as most elements' outer s, or in no orbital, as between the atoms.", "These states are calculated without spin–orbit coupling, which would split Pb 6p.", "The remaining notes are on the crystal's structure and ground state.", "The gap in r²SCAN is typically 20 to 30% too narrow, by our tests.", "With spin–orbit coupling a gap in r²SCAN is usually too narrow, so it needn't be nearer the real one than the gap without."], "values": {"filled_shells": {"Pb 6s": {"electrons_per_atom": 1.9, "centre_eV": -5.24, "lower_mark_eV": -7.9, "upper_mark_eV": -1.1}, "Pb 6p": {"electrons_per_atom": 0.7, "centre_eV": -4.35, "lower_mark_eV": -7.7, "upper_mark_eV": -2.1}, "S 3p": {"electrons_per_atom": 1.2, "centre_eV": -6.55, "lower_mark_eV": -7.7, "upper_mark_eV": -4.5}, "O 2p": {"electrons_per_atom": 4.9, "centre_eV": -3.36, "lower_mark_eV": -7.4, "upper_mark_eV": -0.9}, "F 2p": {"electrons_per_atom": 5.6, "centre_eV": -3.5, "lower_mark_eV": -5.3, "upper_mark_eV": -2.0}}, "shares_within_0.3_eV_of_the_valence_band_top_percent": {"O 2p": 56, "Pb 6s": 24, "F 2p": 17, "Pb 6p": 2, "the rest": 1}, "shares_within_0.3_eV_of_the_conduction_band_bottom_percent": {"Pb 6p": 80, "O 2p": 4, "F 2p": 2, "Pb 6s": 1, "S 3p": 1, "the rest": 12}, "shares_of_the_highest_filled_state_percent": {"O 2p": 56, "Pb 6s": 25, "F 2p": 17, "Pb 6p": 1, "the rest": 1}, "shares_of_the_lowest_empty_state_percent": {"Pb 6p": 81, "O 2p": 2, "S 3p": 2, "Pb 6s": 1, "F 2p": 1, "the rest": 13}}, "structure": {"cell": {"a": 14.317, "b": 4.434, "c": 8.643, "beta": 107.91}, "sites": [["Pb", "8f", 0.155, -0.0118, 0.0765], ["S", "4e", 0, 0.5463, 0.25], ["O", "8f", -0.0054, 0.2562, 0.6077], ["O", "8f", 0.0899, 0.3609, 0.2874], ["F", "8f", 0.2471, 0.4677, 0.1209]], "relaxed_in": "r²SCAN", "starting_structure": "a measured one from the Crystallography Open Database"}, "ground_state": {"method": "r²SCAN", "program": "our DFT code", "energy_above_hull_meV_per_atom": 0, "magnetic_order": "none"}, "run_times": {"this_property": ["Our DFT code, r²SCAN single point with density of states (18 atoms, 108 k-points, 1,183-point k-mesh for the density of states): 37 s on 16 vCPUs (AMD EPYC)."]}}